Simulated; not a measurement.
{"formula": "VCoNiGa", "space_group": "I-4m2", "property": "Bader charges", "method": {"name": "r²SCAN, with Bader's analysis of the density", "program": "our DFT code", "known_error": "In our tests on over 100 crystals, our DFT code's and VASP's mean charges of an element differed by 0.01 e in the median, and by about 0.3 e at most, in perchlorates, where our DFT code's match a calculation with all the electrons."}, "notes": ["A Bader charge is not an oxidation state: in a salt it's usually smaller, and in an alloy it also counts how the atoms share the space.", "Our own script averages the atoms' charges, and gives any maximum of the density on a bond between two like atoms of a non-metal or metalloid to those atoms.", "Electrons between the atoms, as in an electride, count as an atom's unless the density has a maximum there.", "The remaining notes are on the crystal's structure and ground state.", "r²SCAN puts the magnetic metals Cr, Fe and Co too low in energy beside many of their compounds, so one that has been made can seem unstable, most of all where that element is among its competing phases.", "r²SCAN can give a metal moments that are too large, or that the real one lacks, and can choose the wrong order."], "caution": "The crystal's structure or ground state is in some doubt; see the notes after the results.", "values": {"mean_charges_e": {"V": 1.04, "Co": -0.45, "Ni": -0.64, "Ga": 0.06}, "mean_basin_volumes_Å3": {"V": 9.8, "Co": 12.7, "Ni": 13.0, "Ga": 12.5}}, "structure": {"cell": {"a": 4.088, "c": 5.73}, "sites": [["V", "2a", 0, 0, 0], ["Co", "2c", 0, 0.5, 0.25], ["Ni", "2d", 0, 0.5, 0.75], ["Ga", "2b", 0, 0, 0.5]], "relaxed_in": "r²SCAN", "starting_structure": "a calculated one from the Alexandria database"}, "ground_state": {"method": "r²SCAN", "program": "our DFT code", "energy_above_hull_meV_per_atom": 31, "magnetic_order": "ferromagnetic"}, "notes_on_the_results": {"notes": ["The remaining notes are on the crystal's structure and ground state.", "The crystal's relaxation moved far from the starting structure.", "The crystal's structure is within 0.1 Å of space group F-43m."]}, "run_times": {"this_property": ["Our DFT code, r²SCAN single point with Bader charges, with its SCF unconverged (4 atoms, 4,608 k-points, spin-polarised): 8.1 min on 4 vCPUs (AMD EPYC).", "Our DFT code, r²SCAN single point with Bader charges (4 atoms, 4,608 k-points, spin-polarised): 1.8 min on 16 vCPUs (AMD EPYC).", "Together these used 62 vCPU-minutes."]}}